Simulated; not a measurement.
{"fragment": "MoH2Cp", "formula": "MoC5H7", "abbreviations": {"Cp": "cyclopentadienyl, C5H5"}, "face": "Mo₅Si₃(110)", "about": "Part of a network of reactions for the thermal atomic layer deposition of Mo5Si3 on itself. The slab was cut from the crystal at rev-vdW-DF2's lattice (a = 9.661, c = 4.905 Å), and is 6.8 Å thick, with its lowest 39% of atoms held and Si outermost. In rev-vdW-DF2 it had the lowest surface energy of 18 endings of 3 low-index faces that aren't polar, each in its smallest cell, at chemical potentials midway between those of the film's equilibria with its two neighbouring solids. In rev-vdW-DF2's tests of this slab with Cl, CO and an adatom, a finer k-mesh than the energies' moved an energy of adsorption by up to 0.01 eV (0.7%), a wider cell (where the site was the same) by 0.010 eV (0.5%), and more held layers by 0.11 eV (5.8%), where the percentages are of those energies' mean size.", "method": "Plane-wave PAW DFT. rev-vdW-DF2 made the structures and vibrations, from starts that learned potentials proposed, and r²SCAN+rVV10, optB88-vdW and RPBE are single points on those structures. optB88-vdW is close kin to rev-vdW-DF2, so their agreement shows little, and RPBE has no dispersion, so it binds large fragments too weakly. A star marks what is adsorbed. Each fragment is alone in its cell on a clean face, where a film that grows is crowded and rough. Energies are electronic, with no zero-point energy unless they say so. The slab is Mo30Si24, with its lowest 21 atoms held, in a cell of 1.01 nm² by 25 Å, with a dipole correction. Its k-mesh is 2×2 shifted for structures and 3×3 for energies, which are extrapolated from a Gaussian smearing of 0.2 eV. Each energy had a search for lower electronic states. rev-vdW-DF2's also tested for a magnet, and the other methods have spin only where it found one. Free molecules and solids were relaxed in rev-vdW-DF2 too, in cells and meshes of their own, and each method has one cutoff for them and the slab. Atoms count as bonded within 1.22 times the sum of their covalent radii plus 0.1 Å, and hollows of different stacking aren't told apart. Wavenumbers are with the slab held still, so by the reduced mass the stretch of a bond to one of its atoms is too low, by up to about half where that atom is much the lighter.", "search": "The learned potential PET-MAD relaxed 112 starts, which were made by docking it at random sites. It then tried 96 changes to the lowest. Another learned potential relaxed 144 more starts. DFT relaxed 6 of the proposed structures. Its state came from none of those searches' starts, but from a second search or a saddle's descent.", "known_errors": ["Against 9 binding energies of H, O and small molecules on Ru, Rh and Ir, derived from measurements, the mean absolute error was 0.33 eV (29% of the mean size) in rev-vdW-DF2, 0.49 (43%) in r²SCAN+rVV10, 0.33 (29%) in optB88-vdW and 0.29 (25%) in RPBE. In rev-vdW-DF2, all of them were too strong. RPBE's error is mostly that of NH₃ and two alkanes, which it binds too weakly or not at all. In rev-vdW-DF2, 7 differences between them of over 0.2 eV (0.61 on average) were 25% off, and 100% had the right sign. So rev-vdW-DF2 missed our pass mark (0.2 eV and 25%, with differences under 50% off and 85% right in sign). Trends between faces are barely tested. No measured case had a halogen, a precursor or a large ligand, or was on Mo or a compound.", "In all 26 whole reactions that were checked against tabulated enthalpies (of metal halides, carbonyls and RuO₄), all four methods put the way from the gaseous precursor to the film too far uphill, by a mean 1.6 to 1.9 eV a molecule (47% to 57% of the mean size). Their spread doesn't show this error, and how it's shared among the steps is unknown.", "A random 75 early fragments were searched again, about three times as hard and from another seed. In rev-vdW-DF2 that found a state over 0.1 eV lower (3% of a mean formation energy) in 6 of them, by at most 0.8 eV. The larger ones among them had had about 50 to 65 starts on PET-MAD, where later ones have 112."], "first_starts_that_became_something_else_on_PET-MAD": {"MoH(Cp)* + H*": 16, "MoH2(cyclo[CCHCHCHCH])* + H*": 1, "MoH(CpH)*": 1}, "formation_energy_eV": {"reaction": "Mo(solid) + 5 CH4(g) → MoH2(Cp)* + 6.5 H2(g)", "rev-vdW-DF2": 3.54, "r²SCAN+rVV10": 4.03, "optB88-vdW": 3.62, "RPBE": 5.04, "range": "1.50 eV, 37% of their mean size (0.49 eV without RPBE)", "signs": "agree"}, "in_rev-vdW-DF2": {"bonded": "Mo to 3 Mo and 3 Si; H to 1 Mo (×2)", "bonds_to_the_slab_Å": {"Mo1–Si(s)": [2.5, 2.52, 2.52], "Mo1–Mo(s)": [3.05, 3.17, 3.17], "H12–Mo(s)": [1.9], "H13–Mo(s)": [1.89]}, "own_bonds_Å": {"Mo1–C2": 2.33, "Mo1–C4": 2.33, "C2–C4": 1.43, "Mo1–C6": 2.33, "C4–C6": 1.43, "Mo1–C8": 2.33, "C6–C8": 1.43, "Mo1–C10": 2.33, "C2–C10": 1.43, "C8–C10": 1.43, "Mo1–H12": 1.86, "Mo1–H13": 1.86}, "bader_charge_e": -0.06, "bader_charges_e": {"Mo1": 0.81, "C2": -0.12, "C4": -0.11, "C6": -0.12, "C8": -0.12, "C10": -0.11}, "work_function_eV": {"clean": 4.92, "with_it": 4.03}, "d_band_centre_of_the_bonded_atoms_when_clean_eV": -0.35, "largest_move_of_a_slab_atom_Å": 0.13, "wavenumbers_cm-1": "66 69 74 147 167 195 346 354 362 401 467 588 591 799 805 814 819 838 895 900 990 996 1016 1029 1045 1048 1103 1245 1327 1344 1354 1358 1406 1412 3128 3139 3146 3151 3160", "poses_and_their_eV_above_it_on_the_structures_mesh": [["Mo to 3 Mo and 3 Si; H to 1 Mo (×2)", 0.0], ["Mo to 3 Mo and 3 Si; H to 1 Mo; H to 1 Si", 0.27], ["Mo to 3 Mo and 3 Si; H to 1 Si; H to 1 Mo", 0.4], ["Mo to 3 Mo and 2 Si; H to 1 Mo (×2)", 0.94]], "structure_Å": "Mo1 0.00 0.00 0.94; C2 -1.02 -1.13 2.71; H3 -1.74 -1.92 2.53; C4 0.39 -1.28 2.86; H5 0.93 -2.22 2.81; C6 0.97 0.01 3.07; H7 2.02 0.22 3.24; C8 -0.09 0.97 3.07; H9 0.01 2.04 3.24; C10 -1.32 0.26 2.85; H11 -2.31 0.71 2.80; H12 -1.72 0.63 0.62; H13 0.76 -1.66 0.62; Mo(s) 0.62 0.67 -1.97; Si(s) -1.06 -1.14 -1.01; Mo(s) -1.93 1.59 -1.00; Mo(s) 1.73 -1.81 -1.00; Si(s) 2.27 0.66 0.07; Si(s) 0.49 2.31 0.07"}, "run_times": ["a search for a fragment's poses with the learned potential PET-MAD (67 atoms): 703 s on 16 vCPUs (Intel Xeon).", "relaxations with a learned potential, and not DFT (67 atoms): 26 s on one shared H100.", "rev-vdW-DF2 relaxation of a slab, 7 runs (54 to 67 atoms): 20 to 377 s each on 16 vCPUs (AMD EPYC, Intel Xeon).", "rev-vdW-DF2 single point on a slab, with a search for lower electronic states, 3 runs (54 to 67 atoms): 17 to 231 s each on 16 vCPUs (AMD EPYC, Intel Xeon).", "r²SCAN+rVV10 single point on a slab, with a search for lower electronic states, 2 runs (54 to 67 atoms): 51 to 73 s each on 16 vCPUs (AMD EPYC).", "optB88-vdW single point on a slab, with a search for lower electronic states, 2 runs (54 to 67 atoms): 35 to 41 s each on 16 vCPUs (AMD EPYC, Intel Xeon).", "RPBE single point on a slab, with a search for lower electronic states, 2 runs (54 to 67 atoms): 41 to 119 s each on 16 vCPUs (Intel Xeon).", "rev-vdW-DF2 force constants of an adsorbate by finite differences in the DFT code, 3 runs (67 atoms): 259 to 1,084 s each on 16 vCPUs (AMD EPYC, Intel Xeon)."]}